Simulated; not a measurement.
{"formula": "Mg4CdS5", "space_group": "P3m1", "property": "Seebeck coefficient against doping and temperature", "of": {"carriers": "electrons"}, "method": {"name": "Boltzmann equation at a constant relaxation time, on r²SCAN's bands with spin–orbit coupling", "program": "The DFT code and BoltzTraP2 26.3.1", "known_error": "In our only tests with gaps over 1 eV in r²SCAN, on three oxides and TiCoSb, whose gaps reach 2.2 eV, it fell short of all 14 measured coefficients, typically by a third. Our checks add no k-points between the lines that a note describes, so a value can occasionally be off by several times what they show, above all where many bands cross near an edge, as in a supercell."}, "notes": ["Each mass is that of one parabolic band with as many electrons and the same conductivity or Seebeck coefficient.", "While one sign of carrier conducts, the coefficient depends on how the relaxation time changes with energy, and not on its length. The second set of values has scattering in proportion to the density of states, which in doped crystals missed measurements by more, nearly always falling short, and sometimes had the wrong sign.", "The highest power factor is sought among the dopings of 10¹⁷ to 10²¹ per cm³ that give the coefficient the carriers' own sign, and leave the Fermi level within 0.5 eV of the gap.", "Doping only moves the Fermi level in the static crystal's bands, which is crude at 10²¹ per cm³. Phonon drag and polarons are left out, and whether the crystal can be so doped or so heated isn't calculated.", "The remaining notes are on the crystal's structure and ground state.", "The gap in r²SCAN is typically 20 to 30% too narrow, by our tests."], "caution": "Some of these results are doubtful; see the notes after them.", "structure": {"cell": {"a": 4.055, "c": 32.621}, "sites": [["Mg", "1a", 0, 0, 0], ["Mg", "1a", 0, 0, 0.1967], ["Mg", "1a", 0, 0, 0.3936], ["Mg", "1a", 0, 0, 0.5905], ["Mg", "1a", 0, 0, 0.7954], ["Mg", "1b", "1/3", "2/3", 0.0983], ["Mg", "1b", "1/3", "2/3", 0.2952], ["Mg", "1b", "1/3", "2/3", 0.4921], ["Cd", "1b", "1/3", "2/3", 0.6916], ["Cd", "1b", "1/3", "2/3", 0.8963], ["S", "1a", 0, 0, 0.1215], ["S", "1a", 0, 0, 0.3184], ["S", "1a", 0, 0, 0.5153], ["S", "1a", 0, 0, 0.72], ["S", "1a", 0, 0, 0.9246], ["S", "1b", "1/3", "2/3", 0.023], ["S", "1b", "1/3", "2/3", 0.2199], ["S", "1b", "1/3", "2/3", 0.4168], ["S", "1b", "1/3", "2/3", 0.6134], ["S", "1b", "1/3", "2/3", 0.8181]], "relaxed_in": "r²SCAN", "starting_structure": "a calculated one from the Alexandria database"}, "values": {"net_doping_per_cm3": [1e+18, 1e+19, 1e+20, 1e+21], "seebeck_coefficient_microvolt_per_K": {"300 K": [-355, -160, -25, null], "600 K": [-417, -219, -50, null], "900 K": [-452, -255, -74, null]}, "seebeck_coefficient_with_scattering_by_density_of_states_microvolt_per_K": {"300 K": [-348, -154, -18, null], "600 K": [-408, -211, -38, null], "900 K": [-441, -243, -56, null]}, "seebeck_coefficient_by_axis_microvolt_per_K": {"a": {"300 K": [-356, -160, -25, null], "600 K": [-417, -219, -50, null], "900 K": [-453, -255, -74, null]}, "c": {"300 K": [-268, -72, 22, null], "600 K": [-326, -127, -2, null], "900 K": [-366, -169, -134, null]}}, "conductivity_over_relaxation_time_1e18_per_ohm_m_s": {"300 K": [0.07, 0.69, 5.7, null], "600 K": [0.067, 0.66, 5.6, null], "900 K": [0.064, 0.63, 5.4, null]}, "conductivity_over_relaxation_time_by_axis_1e18_per_ohm_m_s": {"a": {"300 K": [0.1, 1.0, 8.5, null], "600 K": [0.099, 0.98, 8.4, null], "900 K": [0.095, 0.94, 8.2, null]}, "c": {"300 K": [0.0022, 0.014, 0.012, null], "600 K": [0.0011, 0.0082, 0.012, null], "900 K": [0.00068, 0.0056, 0.017, null]}}, "fermi_level_above_the_conduction_band_bottom_eV": {"300 K": [-0.05, 0.02, 0.27, null], "600 K": [-0.14, -0.01, 0.27, null], "900 K": [-0.25, -0.06, 0.26, null]}, "conductivity_mass_in_electron_masses": {"300 K": [0.4, 0.41, 0.49, null], "600 K": [0.42, 0.43, 0.5, null], "900 K": [0.44, 0.45, 0.52, null]}, "seebeck_mass_in_electron_masses": {"300 K": [0.34, 0.31, 0.18, null], "600 K": [0.27, 0.26, 0.18, null], "900 K": [0.24, 0.24, 0.18, null]}, "highest_power_factor_over_relaxation_time_1e10_W_per_m_K2_s": {"300 K": 1.8, "600 K": 3.4, "900 K": 4.8}, "doping_at_that_power_factor_per_cm3": {"300 K": 9e+18, "600 K": 2e+19, "900 K": 3e+19}, "seebeck_coefficient_at_that_power_factor_microvolt_per_K": {"300 K": -169, "600 K": -171, "900 K": -171}, "gap_of_these_bands_eV": 2.68}, "ground_state": {"method": "r²SCAN", "program": "dft", "energy_above_hull_meV_per_atom": 21, "magnetic_order": "none"}, "notes_on_the_results": {"notes": ["The bands have a gap of 2.68 eV, against a gap of 2.70 eV without spin–orbit coupling.", "The sums count the calculated bands' states within 1.2 eV of the band edges, with BoltzTraP2's limit on the Fermi function's argument (fd._FD_XMAX) set to 60. For the second set, our script finds the mean squared velocity at each energy in bins of 0.005 meV, on up to eight randomly shifted k-meshes.", "BoltzTraP2 interpolated the bands from 262 k-points that symmetry leaves distinct, and misses further points near the edges by about 1 meV. The crystal's lattice planes lie up to 32.6 Å apart, so each k-point near a band edge was put on a line of 16 across the zone, at right angles to those planes. As a check, the sums were repeated with lines of half as many, and with a Fourier series that is smoother from one line to the next, each time with other random shifts. That changes the given tables of Seebeck coefficients and conductivities by 1% or less, with a coefficient's size taken as at least 86 μV/K and at most 500.", "A null Seebeck coefficient at one doping is where the Fermi level would lie over 0.5 eV beyond the gap, which wasn't calculated.", "The values without an axis are for grains of all orientations side by side. It can conduct under 5% as well along c as it does at best, so the coefficient there is of little use."]}, "run_times": {"this_property": ["r²SCAN+SOC single point with band energies, 3 runs (20 atoms, 36 k-points): from 29 s (bands at 18 k-points) to 45 s (bands at 34 k-points) on 16 vCPUs (AMD EPYC), summing to 1.8 min.", "r²SCAN+SOC single point with band energies (20 atoms, 36 k-points, bands at 221 k-points): 8.5 min on 16 vCPUs (Intel Xeon).", "BoltzTraP2, band interpolation and Boltzmann transport, 3 runs (20 atoms, 46 bands): from 39 s (138 irreducible k-points) to 3.0 min (262 irreducible k-points) on 4 vCPUs (AMD EPYC), summing to 6.0 min.", "Together these used 3.1 vCPU-hours."]}}